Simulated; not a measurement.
{"formula": "Ta6Nb5Al", "space_group": "Immm", "property": "plasma frequency and Fermi velocity", "method": {"name": "r²SCAN", "program": "The DFT code and BoltzTraP2 26.3.1", "known_error": "In our tests on 28 metals, its plasma frequencies missed the measured ones by 13% in the median and were mostly too high, most of all in the magnets Fe and FeSn, at 1.7 and 2.6 times the measured."}, "notes": ["BoltzTraP2 interpolated the bands from 8954 irreducible k-points. The sums over the Fermi surface are at 300 K, without spin–orbit coupling. The plasma frequency is Drude's, unscreened. All electrons are taken to have one mean free path λ, which isn't calculated. Correlations that make electrons heavier are left out."], "structure": {"cell": {"a": 4.648, "b": 9.342, "c": 9.855}, "sites": [["Ta", "4g", 0, 0.2566, 0], ["Ta", "8l", 0, 0.2486, 0.3335], ["Nb", "2b", 0, 0.5, 0.5], ["Nb", "4i", 0, 0, 0.1686], ["Nb", "4j", 0.5, 0, 0.3297], ["Al", "2c", 0.5, 0.5, 0]], "relaxed_in": "r²SCAN", "starting_structure": "a calculated one from the Alexandria database"}, "values": {"plasma_frequency_eV": 3.17, "rms_fermi_velocity_1e5_m_per_s": 2.47, "resistivity_times_mean_free_path_1e-16_ohm_m2": 13.5, "lowest_plasma_frequency_eV": 2.66, "highest_plasma_frequency_eV": 3.52, "resistivity_times_mean_free_path_along_best_axis_1e-16_ohm_m2": 11.7, "resistivity_times_mean_free_path_along_worst_axis_1e-16_ohm_m2": 17.4}, "ground_state": {"method": "r²SCAN", "program": "dft", "energy_above_hull_meV_per_atom": 61, "magnetic_order": "none"}, "notes_on_the_results": {"notes": ["The plasma frequency is 3.52 eV along c, 3.25 along b and 2.66 along a, with a root mean square of 3.17. On their own k-mesh, these sums have 1.12 states per eV and atom at the Fermi level.", "The resistivity times λ is 11.7 × 10⁻¹⁶ Ω m² along c, 12.7 along b and 17.4 along a, with a harmonic mean of 13.5."]}, "run_times": {"this_property": ["r²SCAN single point with band energies, 19 runs (12 atoms, 288 k-points): from 14 s (bands at 72 k-points) to 51 s (bands at 1,280 k-points) on 16 vCPUs (AMD EPYC), summing to 11 min.", "BoltzTraP2, band interpolation and Boltzmann transport, 5 runs (12 atoms, 10 bands): from 4 s (72 irreducible k-points) to 64 s (2,966 irreducible k-points) on 4 vCPUs (AMD EPYC), summing to 90 s.", "BoltzTraP2, band interpolation and Boltzmann transport (12 atoms, 10 bands, 8,954 irreducible k-points): 4.9 min on 32 vCPUs (AMD EPYC).", "Together these used 5.7 vCPU-hours."]}}